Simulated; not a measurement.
{"material": "amorphous SiO₂/largely crystalline HfO₂ with an oxide layer of 75% Li and 25% Sc", "family": "dipole layers between amorphous silica and largely crystalline hafnia", "design": {"dopant": "Li", "codopant": "Sc", "share": 25}, "added_cations_1e14_per_cm2": {"Li": 5.44, "Sc": 1.81}, "method": "Learned potentials made this structure. NEP89 quenched the two films, and PET-MAD relaxed them, and then, with every mass set to 25 u, melted the middle of the stack at 5000 K, held it at 3200 K for 4.5 ps, cooled it to 1400 K in 9 ps and then to 100 K, and relaxed it. r²SCAN at 500 eV (PAW, Γ point, dipole correction) then relaxed it for up to 12 steps, towards 0.12 eV/Å. Atoms tagged 0 stayed where the potentials put them, and those tagged 2 moved as one body. The undoped stacks' and crystalline oxides' values were calculated beforehand in the DFT code, with the same PAW files. A threshold shift is the vacuum step of a blank, which is the same stack with a layer of HfO₂, less this stack's.", "check_against_measurements": "This method missed its check: for six elements, differences between mean shifts were 0.32 V off, where 0.25 was allowed and predicting no change gives 0.44. That supports a large change's direction, and not its size. The other quantities are unchecked. No measured shift was compared for Li. Measured with Sc alone, in other stacks: −0.05 V for a whole film of its oxide, with fixed charge taken out (Adachi et al., ECS Transactions 11(4), 157, 2007).", "limits": "There is no silicon channel, gate metal or fixed charge, and the layer was put at the interface by hand. The potentials have no explicit long-range electrostatics. PET-MAD's energies favour large dipoles more than r²SCAN's do, so it probably exaggerates differences between layers. The slab's free faces can set its gap. The melt's height is fixed by an assumed volume for each oxide, which the added thickness mostly repeats.", "note": "This is one small glass. Its step scatters from glass to glass by 0.6 to 1.2 V, depending on the layer, so only the mean of many is a prediction. A state's shares are as the DFT code divides it among the atoms, and another division would give other shares.", "zero_of_the_shifts": "The blank only adds HfO₂ to HfO₂, which should shift nothing, yet its vacuum step lies 0.26 ± 0.05 V from that of the stack with no layer, for an unknown cause. So the zero of these shifts is unsure by about that much, and those from the blank were mostly more negative than the measured ones.", "threshold_shift_of_all_cells_V": {"mean": -0.676, "standard_error": 0.066, "cells": 127, "mean_from_the_stack_with_no_layer": -0.414}, "r2SCAN": {"vacuum_step_hafnia_less_silica_eV": -1.465, "slab_gap_eV": 4.44, "highest_filled_state_shares": {"Si": 0.03, "O": 0.94, "Hf": 0.01, "Li": 0.01, "Sc": 0.01}, "lowest_empty_state_shares": {"Si": 0.0, "O": 0.39, "Hf": 0.61, "Li": 0.0, "Sc": 0.0}, "threshold_shift_V": -0.937, "largest_force_left_eV_per_angstrom": 0.072, "dopants": {"Li": {"effective_coordination_number": 3.2, "oxygen_bond_angstrom": 1.974, "share_of_its_oxygens_on_Si": 0.76, "share_of_its_oxygens_on_Hf": 0.29}, "Sc": {"effective_coordination_number": 4.84, "oxygen_bond_angstrom": 2.072, "share_of_its_oxygens_on_Si": 0.44, "share_of_its_oxygens_on_Hf": 0.56}}, "Si_O_Si_bridges": 42, "oxygens_on_one_Si": 12, "O_O_bonds": 0}, "structure_from_the_learned_potentials": {"cell_angstrom": [10.5, 10.5, 27.0], "elements": "Si O O O O O Si Si Si O O Si O O O O Si O Si O O Si Si O O O Si O O Si O O Si Si O Si O Si O O Si Si Si O O O O O Si O O O O O O O O O Si O O O Si O Si O Si O O O Si O Hf Hf Hf O O O O O O O O O O O O Hf Hf Hf O O Hf Hf Hf O Hf Hf O Hf Hf O O O O O Hf O O O Hf Hf O Hf O O O Hf O Hf O O O O O O O O Hf O O O O O O Hf Hf Hf O Hf O O O O Li O O Li O Sc O Sc Li Li O Li O Li", "tags": "11100010111010010101100000010100011110001100100101010010101101101001010122221122211221111112112221212121112211112111221221111222221221212221112211111111111111", "positions_angstrom": [[9.665, 5.389, 11.167], [9.067, 5.488, 9.647], [4.244, 0.468, 9.648], [1.648, 9.165, 5.392], [3.771, 7.743, 5.014], [7.476, 1.032, 5.655], [0.929, 3.207, 14.899], [8.667, 5.42, 8.069], [6.941, 5.994, 12.583], [4.123, 0.923, 12.319], [4.446, 3.696, 13.524], [5.131, 8.196, 5.802], [0.337, 9.143, 12.896], [7.151, 5.95, 7.949], [3.136, 3.356, 6.958], [7.078, 7.326, 11.65], [9.757, 3.975, 6.046], [8.35, 5.179, 12.177], [4.71, 3.02, 6.93], [2.963, 0.238, 14.854], [1.882, 4.206, 9.202], [0.182, 9.459, 6.008], [2.316, 7.725, 5.711], [6.136, 0.165, 7.678], [9.752, 8.157, 5.671], [8.655, 4.036, 7.235], [6.038, 0.501, 6.118], [2.464, 9.842, 11.019], [9.465, 2.635, 5.241], [1.839, 3.708, 10.765], [4.958, 1.707, 5.992], [1.26, 6.576, 5.292], [10.224, 6.617, 5.856], [3.207, 8.338, 11.174], [1.647, 2.269, 13.826], [6.072, 2.769, 9.775], [6.624, 6.142, 14.14], [5.891, 5.716, 6.96], [1.317, 1.88, 8.259], [0.708, 3.971, 6.763], [5.779, 0.056, 9.251], [4.516, 4.159, 12.021], [0.189, 0.71, 8.418], [9.818, 6.382, 7.428], [7.0, 9.798, 12.437], [0.458, 9.828, 7.584], [9.933, 0.17, 5.293], [6.682, 1.234, 9.957], [9.016, 1.282, 6.009], [2.24, 2.093, 10.836], [6.062, 6.858, 5.786], [10.201, 0.55, 9.907], [9.345, 1.273, 7.63], [4.539, 5.926, 7.851], [3.465, 7.654, 9.687], [2.402, 7.455, 7.321], [10.307, 6.848, 11.461], [9.585, 5.311, 5.118], [3.298, 0.813, 10.959], [3.008, 4.555, 11.506], [4.741, 8.423, 7.372], [4.667, 8.479, 11.858], [0.631, 7.537, 12.707], [5.104, 2.772, 8.474], [6.266, 8.743, 11.526], [5.697, 9.625, 5.295], [1.774, 3.389, 7.828], [0.322, 4.195, 11.272], [5.662, 4.224, 6.36], [7.33, 3.686, 9.718], [3.788, 7.325, 8.128], [6.241, 9.16, 9.917], [4.531, 4.427, 21.546], [8.031, 9.68, 21.564], [6.281, 1.763, 20.449], [8.031, 0.648, 20.171], [4.853, 10.156, 16.976], [4.635, 4.828, 16.235], [6.282, 8.385, 21.933], [4.532, 3.174, 19.961], [8.034, 8.429, 19.978], [4.416, 7.293, 16.221], [7.711, 10.061, 16.712], [6.279, 5.574, 21.978], [6.278, 0.328, 21.985], [9.979, 4.584, 17.504], [6.248, 2.085, 18.219], [2.889, 5.918, 16.601], [4.447, 8.425, 17.865], [6.378, 5.982, 16.179], [6.325, 7.489, 18.131], [4.531, 0.647, 20.164], [9.89, 5.806, 15.68], [1.07, 3.386, 17.901], [4.53, 9.681, 21.561], [1.03, 0.648, 20.164], [1.031, 4.428, 21.551], [8.13, 3.564, 17.766], [4.533, 8.427, 19.977], [6.281, 1.001, 16.352], [8.029, 4.427, 21.549], [4.328, 2.122, 16.334], [2.781, 0.331, 21.982], [9.64, 0.512, 14.667], [8.084, 2.132, 16.34], [1.697, 4.434, 15.711], [2.782, 7.017, 20.458], [9.777, 3.135, 21.924], [9.801, 2.079, 18.321], [0.818, 2.154, 16.241], [4.654, 3.495, 17.82], [0.956, 8.482, 17.827], [9.784, 8.387, 21.934], [8.222, 8.375, 17.821], [2.805, 4.519, 18.073], [7.945, 4.698, 15.971], [8.031, 5.902, 20.166], [9.78, 1.766, 20.453], [1.05, 6.95, 16.448], [9.782, 7.018, 20.459], [2.783, 5.576, 21.979], [5.052, 3.002, 11.004], [9.792, 9.701, 18.064], [9.815, 7.242, 18.408], [2.653, 1.958, 18.318], [2.782, 3.136, 21.916], [1.026, 3.175, 19.967], [9.782, 0.33, 21.986], [2.781, 1.764, 20.447], [8.03, 3.175, 19.964], [10.03, 3.948, 14.592], [9.781, 5.576, 21.979], [1.032, 5.9, 20.165], [0.154, 6.7, 14.009], [1.031, 8.426, 19.977], [9.614, 0.676, 16.661], [1.031, 9.682, 21.56], [6.282, 7.018, 20.457], [6.28, 3.133, 21.918], [2.906, 0.552, 16.812], [6.4, 4.674, 17.962], [2.827, 7.126, 18.312], [4.532, 5.9, 20.16], [2.781, 8.388, 21.931], [8.588, 1.747, 9.649], [5.664, 5.313, 11.79], [0.992, 10.041, 16.315], [8.305, 3.22, 14.736], [5.985, 1.282, 14.462], [4.018, 1.863, 14.112], [2.709, 9.567, 18.13], [1.029, 0.098, 14.228], [0.469, 9.948, 11.095], [6.03, 0.799, 12.645], [8.329, 7.166, 16.199], [8.497, 9.94, 13.535], [2.205, 7.5, 12.146], [6.927, 5.453, 10.053]]}, "structure_after_r2SCAN": {"cell_angstrom": [10.5, 10.5, 27.0], "elements": "Si O O O O O Si Si Si O O Si O O O O Si O Si O O Si Si O O O Si O O Si O O Si Si O Si O Si O O Si Si Si O O O O O Si O O O O O O O O O Si O O O Si O Si O Si O O O Si O Hf Hf Hf O O O O O O O O O O O O Hf Hf Hf O O Hf Hf Hf O Hf Hf O Hf Hf O O O O O Hf O O O Hf Hf O Hf O O O Hf O Hf O O O O O O O O Hf O O O O O O Hf Hf Hf O Hf O O O O Li O O Li O Sc O Sc Li Li O Li O Li", "tags": "11100010111010010101100000010100011110001100100101010010101101101001010122221122211221111112112221212121112211112111221221111222221221212221112211111111111111", "positions_angstrom": [[9.742, 5.274, 11.116], [9.096, 5.422, 9.626], [4.235, 0.378, 9.556], [1.648, 9.165, 5.392], [3.771, 7.743, 5.014], [7.476, 1.032, 5.655], [1.184, 3.01, 14.73], [8.667, 5.42, 8.069], [7.041, 5.908, 12.514], [4.368, 0.844, 12.176], [4.519, 3.619, 13.506], [5.131, 8.196, 5.802], [0.364, 8.992, 12.756], [7.151, 5.95, 7.949], [3.136, 3.356, 6.958], [7.162, 7.189, 11.497], [9.757, 3.975, 6.046], [8.445, 5.082, 12.139], [4.71, 3.02, 6.93], [3.224, 0.092, 14.661], [1.94, 4.186, 9.207], [0.182, 9.459, 6.008], [2.316, 7.725, 5.711], [6.136, 0.165, 7.678], [9.752, 8.157, 5.671], [8.655, 4.036, 7.235], [6.038, 0.501, 6.118], [2.556, 9.801, 11.096], [9.465, 2.635, 5.241], [1.901, 3.634, 10.753], [4.958, 1.707, 5.992], [1.26, 6.576, 5.292], [10.224, 6.617, 5.856], [3.32, 8.298, 11.193], [1.846, 2.074, 13.622], [6.083, 2.741, 9.76], [6.798, 6.094, 14.069], [5.891, 5.716, 6.96], [1.317, 1.88, 8.259], [0.708, 3.971, 6.763], [5.791, 0.008, 9.235], [4.548, 4.122, 12.016], [0.189, 0.71, 8.418], [9.818, 6.382, 7.428], [7.222, 9.641, 12.332], [0.458, 9.828, 7.584], [9.933, 0.17, 5.293], [6.66, 1.192, 9.976], [9.016, 1.282, 6.009], [2.341, 2.031, 10.794], [6.062, 6.858, 5.786], [10.215, 0.528, 9.91], [9.345, 1.273, 7.63], [4.539, 5.926, 7.851], [3.499, 7.648, 9.69], [2.402, 7.455, 7.321], [10.459, 6.707, 11.356], [9.585, 5.311, 5.118], [3.394, 0.761, 10.92], [3.025, 4.509, 11.536], [4.741, 8.423, 7.372], [4.799, 8.406, 11.84], [0.741, 7.405, 12.614], [5.104, 2.772, 8.474], [6.393, 8.638, 11.443], [5.697, 9.625, 5.295], [1.774, 3.389, 7.828], [0.357, 4.051, 11.223], [5.662, 4.224, 6.36], [7.36, 3.628, 9.703], [3.788, 7.325, 8.128], [6.29, 9.104, 9.854], [4.831, 4.195, 21.354], [8.331, 9.447, 21.372], [6.581, 1.53, 20.257], [8.331, 0.415, 19.98], [5.139, 9.938, 16.762], [4.938, 4.619, 16.107], [6.582, 8.153, 21.741], [4.832, 2.942, 19.769], [8.335, 8.197, 19.787], [4.682, 7.087, 16.043], [7.996, 9.865, 16.557], [6.579, 5.342, 21.787], [6.578, 0.096, 21.793], [10.264, 4.357, 17.349], [6.544, 1.854, 18.033], [3.176, 5.694, 16.416], [4.726, 8.217, 17.672], [6.638, 5.81, 16.093], [6.609, 7.265, 17.936], [4.831, 0.414, 19.972], [10.119, 5.611, 15.562], [1.372, 3.164, 17.712], [4.83, 9.449, 21.369], [1.33, 0.416, 19.973], [1.331, 4.196, 21.36], [8.415, 3.344, 17.593], [4.833, 8.194, 19.786], [6.572, 0.797, 16.164], [8.329, 4.195, 21.358], [4.614, 1.91, 16.169], [3.081, 0.099, 21.79], [9.916, 0.358, 14.496], [8.371, 1.933, 16.157], [2.012, 4.183, 15.546], [3.082, 6.785, 20.266], [10.077, 2.903, 21.733], [10.097, 1.849, 18.139], [1.092, 1.937, 16.053], [4.941, 3.282, 17.656], [1.251, 8.26, 17.627], [10.084, 8.155, 21.743], [8.514, 8.183, 17.647], [3.088, 4.304, 17.907], [8.196, 4.51, 15.818], [8.332, 5.67, 19.974], [10.08, 1.533, 20.261], [1.342, 6.715, 16.275], [10.082, 6.786, 20.268], [3.083, 5.344, 21.787], [5.051, 3.002, 10.96], [10.095, 9.481, 17.883], [10.105, 7.022, 18.21], [2.938, 1.729, 18.13], [3.082, 2.903, 21.725], [1.326, 2.943, 19.775], [10.082, 0.098, 21.794], [3.081, 1.532, 20.256], [8.33, 2.943, 19.772], [10.291, 3.774, 14.465], [10.081, 5.343, 21.787], [1.332, 5.668, 19.973], [0.297, 6.545, 13.897], [1.331, 8.194, 19.786], [9.897, 0.466, 16.487], [1.331, 9.45, 21.368], [6.582, 6.786, 20.266], [6.58, 2.901, 21.726], [3.193, 0.333, 16.625], [6.692, 4.448, 17.84], [3.124, 6.907, 18.127], [4.832, 5.668, 19.969], [3.081, 8.156, 21.74], [8.581, 1.72, 9.638], [5.712, 5.259, 11.786], [1.277, 9.818, 16.117], [8.564, 3.038, 14.576], [6.276, 1.182, 14.286], [4.304, 1.721, 13.995], [2.999, 9.347, 17.941], [1.284, -0.048, 14.034], [0.516, 9.808, 10.971], [6.302, 0.684, 12.486], [8.599, 6.978, 16.044], [8.892, 9.713, 13.258], [2.34, 7.429, 12.157], [6.926, 5.415, 10.024]]}, "run_times": ["melt and quench of 2 cells with the learned potential PET-MAD, 64 runs (158 atoms): 2,094 to 6,253 s each on 4 vCPUs (AMD EPYC, Intel Xeon).", "r²SCAN relaxation, 127 runs (158 atoms): 86 to 1,004 s each on 16 vCPUs (AMD EPYC, Intel Xeon).", "HSE06 single point, 4 runs (158 atoms): 359 to 595 s each on 16 vCPUs (AMD EPYC, Intel Xeon)."]}